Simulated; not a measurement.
{"formula": "Fr3K(SeO3)2", "space_group": "P-3m1", "property": "electric field gradients and quadrupole couplings", "method": {"name": "r²SCAN", "program": "dft", "known_error": "In our tests on 74 crystals, 83 quadrupole couplings of various elements lay typically 10% from the measured ones, and within 25% four times in five, though small ones can be far off."}, "notes": ["The gradients are for atoms at rest. Vzz is the tensor's principal value of largest size. A coupling is the size of eQVzz/h, for the isotope's tabulated quadrupole moment Q (Stone, IAEA, INDC(NDS)-0833, 2021). A site's number counts its element's sites in the structure's order.", "We haven't compared a gradient at Fr1 and Fr2 with measurement, so the known error doesn't cover it.", "The values leave out spin–orbit coupling.", "The remaining notes are on the crystal's structure and ground state.", "Nearly all the compounds of Fr from which the hull is built are copies of like elements' compounds, so a missing competing phase is likelier than usual.", "The gap in r²SCAN is typically 20 to 30% too narrow, by our tests."], "values": {"sites": {"Fr1": {"Vzz_1e21_V_per_m2": -26.1, "asymmetry": 0.0}, "Fr2": {"Vzz_1e21_V_per_m2": 17.9, "asymmetry": 0.0}, "K": {"Vzz_1e21_V_per_m2": -0.039, "asymmetry": 0.0, "Vzz_axis": "along c", "isotope": "39K", "quadrupole_coupling_size_MHz": 0.057, "highest_NQR_line_MHz": 0.029}, "Se": {"Vzz_1e21_V_per_m2": -32.1, "asymmetry": 0.0}, "O": {"Vzz_1e21_V_per_m2": 13.7, "asymmetry": 0.07, "isotope": "17O", "quadrupole_coupling_size_MHz": 8.51, "highest_NQR_line_MHz": 2.55}}}, "structure": {"cell": {"a": 6.51, "c": 7.985}, "sites": [["Fr", "1a", 0, 0, 0], ["Fr", "2d", "1/3", "2/3", 0.3396], ["K", "1b", 0, 0, 0.5], ["Se", "2d", "1/3", "2/3", 0.7981], ["O", "6i", 0.1964, 0.8036, 0.7095]], "relaxed_in": "r²SCAN", "starting_structure": "a guess, made by putting other elements into another crystal's structure, with its cell estimated from like compounds, by learned potentials and a fit to DFT's volumes"}, "ground_state": {"method": "r²SCAN", "program": "dft", "energy_above_hull_meV_per_atom": 0, "magnetic_order": "none"}, "run_times": {"this_property": ["r²SCAN single point with electric field gradients (12 atoms, 144 k-points): 28 s on 4 vCPUs (Intel Xeon)."]}}